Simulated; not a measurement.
{"formula": "NiPd2Te2", "space_group": "Ibam", "property": "orbital make-up of the electronic states", "method": {"name": "r²SCAN, with Löwdin's projections of the states", "program": "our DFT code", "known_error": "In our tests on 61 crystals, our DFT code and VASP agreed within 0.05 eV on a centre and 1 point on a share nine times in ten, but another choice of orbitals often changes a share by 10 to 60% of itself, and typically moves a centre by 0.1 eV, or by 0.3 for an early metal's d and 0.7 for a metal's p."}, "notes": ["Our DFT code projects the states on free atoms' orbitals, made orthogonal by Löwdin's method, and our own script averages over energy, so counts and shares are approximate.", "A shell's centre is the mean energy of the middle 80% of its filled states, over all its element's atoms, and its marks are the means around their 10% and 90% points. Its count includes its share of the bonds, so a formally empty shell has one too.", "Energies are from the Fermi level, and states are counted down to −12 eV, or −17 for Te 5s and Te 5p. A shell may have gaps between its marks, so its centre is a mean and needn't be a level. Weight in a distant band can pull a mark far out, and the centre too.", "Densities of states are of both spins, and are converged to about 5%, except beside narrow peaks and in dips. Those at the Fermi level are averaged over about 0.1 eV, so beside a steep edge they take in its tail.", "The rest of the states lies in shells that aren't named, such as most elements' outer s, or in no orbital, as between the atoms. Most metals' empty p shells aren't projected on, so their neighbours' counts and shares take in part of that weight.", "These states are calculated without spin–orbit coupling, which would split Te 5p."], "values": {"filled_shells": {"Ni 3d": {"electrons_per_atom": 8.9, "centre_eV": -2.19, "lower_mark_eV": -4.0, "upper_mark_eV": -1.0}, "Pd 4d": {"electrons_per_atom": 9.3, "centre_eV": -3.18, "lower_mark_eV": -5.1, "upper_mark_eV": -1.6}, "Te 5s": {"electrons_per_atom": 1.8, "centre_eV": -12.38, "lower_mark_eV": -13.4, "upper_mark_eV": -5.8}, "Te 5p": {"electrons_per_atom": 4.1, "centre_eV": -4.57, "lower_mark_eV": -6.6, "upper_mark_eV": -1.1}}, "states_at_the_fermi_level_per_eV_per_atom": 0.52, "mean_states_per_eV_per_atom_in_ranges_from_the_fermi_level": {"−1.5 to 0 eV": 0.61, "−0.3 to 0 eV": 0.49, "0 to 0.3 eV": 0.65, "0 to 1.5 eV": 0.53}, "shares_at_the_fermi_level_percent": {"Te 5p": 39, "Pd 4d": 27, "Ni 3d": 25, "Te 5s": 3, "the rest": 6}, "states_at_the_fermi_level_per_eV_per_atom_of_its_element": {"Ni 3d": 0.64, "Pd 4d": 0.35, "Te 5s": 0.038, "Te 5p": 0.51}}, "structure": {"cell": {"a": 6.36, "b": 11.462, "c": 5.123}, "sites": [["Ni", "4a", 0, 0, 0.25], ["Pd", "8j", 0.132, 0.3953, 0], ["Te", "8j", 0.2213, 0.1441, 0]], "relaxed_in": "r²SCAN", "starting_structure": "a calculated one from the Materials Project"}, "ground_state": {"method": "r²SCAN", "program": "our DFT code", "energy_above_hull_meV_per_atom": 21, "magnetic_order": "none"}, "notes_on_the_results": {"notes": ["Within 1.5 eV of the Fermi level the density of states, per eV and atom and averaged over about 0.1 eV, is highest (1.49) at the lower end of that range. Within 1.5 eV of the Fermi level it is lowest (0.17) at the upper end of that range."]}, "run_times": {"this_property": ["Our DFT code, r²SCAN single point with density of states (10 atoms, 8×8×8 k-mesh, 14×14×14 k-mesh for the density of states): 40 s on 16 vCPUs (AMD EPYC)."]}}